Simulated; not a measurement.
{"formula": "LuCuS2", "space_group": "P3m1", "property": "quasiparticle band gap", "method": {"name": "G₀W₀ from r²SCAN with the DFT code's correction for the incomplete basis and the self-energy's off-diagonal terms, without phonons or spin–orbit coupling, but for the values that name the coupling", "program": "The DFT code, with the basis correction and the off-diagonal terms from", "known_error": "In our tests on 40 compounds of Cu, G₀W₀ from r²SCAN with the basis correction and the self-energy's diagonal alone missed 26 measured band gaps by 0.3 eV on average (by 14% in the median) and by 0.8 at worst, and was too wide in 6 and too narrow in 20. It lay from 0.19 eV below to 0.78 eV above the 14 measured optical gaps, which excitons can lower, and differed from them by 7% in the median. Spin–orbit coupling was included in those tests. This record also has the off-diagonal terms, which usually narrow the gaps of Lu's oxides. With them, we have no test against measurement on like compounds."}, "notes": ["For the gap with spin–orbit coupling, each band edge is moved as the coupling moves it in r²SCAN.", "Excitons absorb light below this gap: by some tens of meV in a covalent semiconductor, by up to several tenths of an eV in an oxide, and by 1 to 4 eV where molecular ions or separate groups, such as NO₂⁻ or VO₄³⁻, hold them."], "values": {"band_gap_eV": 2.59, "gap_type": "indirect", "valence_top_at": "Γ", "conduction_bottom_at": "L", "least_direct_gap_eV": 3.1, "least_direct_gap_at": "Γ", "numerical_error_eV": 0.25, "quasiparticle_weight_at_valence_top": 0.72, "quasiparticle_weight_at_conduction_bottom": 0.78, "gap_between_the_same_states_in_r²SCAN_eV": 1.63, "gap_between_the_same_states_with_bare_exchange_eV": 10.3, "band_gap_with_spin_orbit_eV": 2.58, "least_direct_gap_with_spin_orbit_eV": 3.09}, "structure": {"cell": {"a": 3.839, "c": 6.069}, "sites": [["Lu", "1a", 0, 0, 0], ["Cu", "1b", "1/3", "2/3", 0.3935], ["S", "1b", "1/3", "2/3", 0.7696], ["S", "1c", "2/3", "1/3", 0.267]], "relaxed_in": "r²SCAN", "starting_structure": "a calculated one from the Materials Project"}, "ground_state": {"method": "r²SCAN", "program": "dft", "energy_above_hull_meV_per_atom": 0, "band_gap_eV": 1.63, "magnetic_order": "none"}, "notes_on_the_results": {"notes": ["On 144 k-points, with the screening and the empty bands cut off at 100 eV, G₀W₀'s gap is an unconverged 2.12 eV between the two states that form the edges with the basis correction, but before the bands mix. Extrapolating the mesh, from 64 and 144 points, changes that by +0.02 eV. The DFT code's own correction for the incomplete basis, taken from two further runs on that finer mesh, one without it and one with it and with the program's own choice of bands and screening cutoff, changes it by +0.49 eV. The self-energy's off-diagonal terms, which let the bands mix, are from one more run on that mesh, and change the gap by −0.03 eV. The numerical error is about ±0.25 eV, mostly from the basis. The basis's share of that error isn't measured for this crystal, but is taken as 40% of the correction, and at least 0.25 eV. That of the mixing isn't estimated, and is left out.", "Where r²SCAN mixes Lu's filled 4f levels into the valence top, the off-diagonal terms can undo part of that and raise the top, though no second code has checked by how much.", "The weights Z, the gaps between the same states and any remark on the bands' order are for the states before they mix.", "The compact d and f levels of Cu and Lu converge very slowly with the basis in GW, so where they form a band edge, the gap rests on the DFT code's correction for that basis, and may be off by a few tenths of an eV. Its accuracy isn't established for Lu, where the error may be larger.", "Spin–orbit coupling changes r²SCAN's gap by under 0.02 eV.", "The quasiparticle equation is linearised, but for the off-diagonal terms' effect, which is the difference between its roots with and without them. The weights Z are from the runs without the basis correction.", "The DFT code gives the quasiparticle levels and their correction for the basis, and our own scripts extrapolate them in k-points and interpolate them onto a denser mesh of k-points."]}, "run_times": {"this_property": ["G₀W₀@r²SCAN quasiparticle energies with their ground state, 2 runs (4 atoms, 204 bands, 100 eV screening cutoff): 18 s (4×4×4 k-mesh) and 90 s (144 k-points) on 4 vCPUs (Intel Xeon).", "r²SCAN single point with band energies (4 atoms, 144 k-points, bands at 27 k-points): 6 s on 4 vCPUs (Intel Xeon).", "G₀W₀@r²SCAN quasiparticle energies without the basis correction, with their ground state (4 atoms, 144 k-points, 204 bands, 100 eV screening cutoff): 40 s on 4 vCPUs (Intel Xeon).", "G₀W₀@r²SCAN quasiparticle energies with the basis correction, with their ground state (4 atoms, 144 k-points, 144 bands, 100 eV screening cutoff): 37 s on 4 vCPUs (Intel Xeon).", "G₀W₀@r²SCAN quasiparticle energies with the basis correction and off-diagonal terms, with their ground state (4 atoms, 144 k-points, 144 bands, 100 eV screening cutoff): 2.3 min on 4 vCPUs (Intel Xeon).", "r²SCAN+SOC single point with band energies (4 atoms, 144 k-points, with a search for the band edges over many further k-points): 16 s on 4 vCPUs (Intel Xeon).", "Together these used 23 vCPU-minutes."]}}